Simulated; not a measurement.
{"formula": "V2Ru2Ge", "space_group": "R-3m", "property": "electric field gradients and quadrupole couplings", "method": {"name": "r²SCAN", "program": "dft", "known_error": "In our tests on 74 crystals, 83 quadrupole couplings of various elements lay typically 10% from the measured ones, and within 25% four times in five, though small ones can be far off."}, "notes": ["The gradients are for atoms at rest. Vzz is the tensor's principal value of largest size. A coupling is the size of eQVzz/h, for the isotope's tabulated quadrupole moment Q (Stone, IAEA, INDC(NDS)-0833, 2021)."], "caution": "Some of these results are doubtful; see the notes after them.", "structure": {"cell": {"a": 4.165, "c": 13.235}, "sites": [["V", "6c", 0, 0, 0.2013], ["Ru", "6c", 0, 0, 0.3987], ["Ge", "3a", 0, 0, 0]], "relaxed_in": "r²SCAN", "starting_structure": "a calculated one from the Alexandria database"}, "values": {"sites": {"V": {"Vzz_1e21_V_per_m2": 2.08, "asymmetry": 0.0, "Vzz_axis": "along c (along its bonds to Ge and Ru)", "isotope": "51V", "quadrupole_coupling_size_MHz": 2.61, "highest_NQR_line_MHz": 0.56}, "Ru": {"Vzz_1e21_V_per_m2": -3.07, "asymmetry": 0.0, "isotope": "101Ru", "quadrupole_coupling_size_MHz": 34.1, "highest_NQR_line_MHz": 10.2}, "Ge": {"Vzz_1e21_V_per_m2": 2.11, "asymmetry": 0.0, "isotope": "73Ge", "quadrupole_coupling_size_MHz": 9.99, "highest_NQR_line_MHz": 1.67}}}, "ground_state": {"method": "r²SCAN", "program": "dft", "energy_above_hull_meV_per_atom": 6, "magnetic_order": "none"}, "notes_on_the_results": {"notes": ["By Löwdin's projections, V's d orbitals hold 3.93 electrons, and dxy + dx²−y² − (dxz + dyz)/2 − dz² is +0.03, with z along the axis of Vzz. These counts move charge from anions to cations, so they compare only between sites with like neighbours, and to about 0.03 electron. A positive imbalance makes Vzz more positive, but uneven p orbitals, which aren't counted, often outweigh it.", "At Ru and Ge, a coarser mesh of k-points may change the gradient by up to a quarter, or by 0.04 × 10²¹ V/m² where it is small."]}, "run_times": {"this_property": ["r²SCAN single point with electric field gradients (5 atoms, 6,400 k-points): 10 s on 16 vCPUs (AMD EPYC).", "r²SCAN single point with electric field gradients (5 atoms, 2,700 k-points): 20 s on 4 vCPUs (AMD EPYC).", "r²SCAN single point (5 atoms, 1,600 k-points): 14 s on 4 vCPUs (AMD EPYC).", "Together these used 4.9 vCPU-minutes."]}}